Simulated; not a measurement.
{"formula": "K3CeSc3Se8", "space_group": "R-3m", "property": "refractive index and optical absorption", "method": {"name": "r²SCAN+rVV10 by independent particles, moved to HSE06's gap, without excitons, local fields, phonons or spin–orbit coupling", "program": "dft", "known_error": "In our tests on 54 crystals with direct gaps over 1.2 eV, it missed the refractive index measured below the gap by 3% on average, while Abbe numbers were about a quarter too high, and absorption near the edge was often only half the measured."}, "notes": ["r²SCAN+rVV10 misplaces the f levels of Ce, so the transitions from or to them are unreliable.", "The onsets share the error of HSE06's gap. In our three tests on gaps that end in an empty f level, HSE06 without spin–orbit coupling lay 0 to 1.1 eV above the measured optical gap.", "The remaining notes are on the crystal's structure and ground state.", "r²SCAN leaves the 4f electron of trivalent Ce at the Fermi level, which can make an insulator a metal. A partly filled 4f shell has several states in r²SCAN, and a calculation can end in one that is up to 0.1 eV per atom above the lowest."], "caution": "Some of these results are doubtful; see the notes after them.", "values": {"refractive_index_at_long_wavelengths": 2.42, "electronic_permittivity": 5.84, "refractive_index_at_589_nm": 2.71, "refractive_index_at_589_nm_by_polarisation": {"across c": 2.87, "along c": 2.37}, "birefringence_at_long_wavelengths": 0.274, "birefringence_at_589_nm": 0.495, "abbe_number": null, "onset_of_direct_absorption_at_1_per_μm_eV": 2.38, "onset_above_band_gap_eV": 0.48, "onset_of_direct_absorption_at_10_per_μm_eV": 2.54, "direct_absorption_at_589_nm_per_μm": 0.2, "efficiency_of_an_ideal_solar_cell_0.5_μm_thick_by_direct_absorption_percent": 13.5}, "structure": {"cell": {"a": 7.977, "c": 22.775}, "sites": [["K", "9d", 0.5, 0, 0.5], ["Ce", "3a", 0, 0, 0], ["Sc", "9e", 0.5, 0, 0], ["Se", "6c", 0, 0, 0.268], ["Se", "18h", 0.1597, 0.8403, 0.5997]], "relaxed_in": "r²SCAN+rVV10", "starting_structure": "a calculated one from the Alexandria database"}, "ground_state": {"method": "r²SCAN+rVV10", "program": "dft", "energy_above_hull_meV_per_atom": 27, "magnetic_order": "none"}, "notes_on_the_results": {"notes": ["Every transition is moved up by 0.93 eV, which makes the least direct gap 1.95 eV, as in HSE06. The band gap in HSE06 is 1.90 eV, and without phonons nothing is absorbed between the two.", "The transition across r²SCAN+rVV10's least direct gap, at Γ, is forbidden or nearly so: its Kane energy 2|p|²/m is under 0.01 eV. The first transition at that point whose mean Kane energy is 1 eV or more lies 1.57 eV higher.", "Direct absorption that is under 1 per μm, but can still matter in a thick piece, begins at the least direct gap of 1.95 eV.", "Some polarisation reaches 1 per μm at 2.35 eV, and at 2.49 eV all of them do, a spread of 0.14 eV. By axis, it is first reached at 2.35 eV across c and 2.49 eV along c.", "Up to 9 eV, the mean ε₂, smoothed by 0.1 eV, has 5 peaks, of which the lowest in energy and the most prominent are 3.1 at 2.9 eV, 9.7 at 3.9 eV, 7.4 at 5.7 eV and 6.2 at 6.8 eV.", "Light of 589 nm lies above the direct gap, so the index there is the real part of a complex one, which we haven't tested and which can change fast with the wavelength. The mean index rises by 0.5240 from 656 to 486 nm, for an Abbe number of 3.3, which doesn't count, since the crystal absorbs at or near those wavelengths.", "Sunlight (AM1.5G) offers 17.0 mA/cm² above the band gap of 1.90 eV, of which a film 500 nm thick on a mirror, with no reflection at its front, absorbs 9.3 by direct transitions. With only the radiative loss of a perfect absorber with that gap, a film's efficiency would be 13.5%.", "Spin–orbit coupling, which is left out, narrows the least direct gap by 0.16 eV, and may move the onsets by as much. The absorption at 589 nm could then be much stronger.", "The remaining notes are on the crystal's structure and ground state.", "At its size, the gap in r²SCAN+rVV10 is typically 20 to 40% too narrow, by our tests, and can be under half the real one.", "Its Ce comes out tetravalent, with no moment, which is doubtful in a compound without N, O, F or Cl: in our tests Ce was trivalent in all 30 such compounds that had a gap and a measured structure, though most of their formulas ask for that. So the real crystal, if it exists, may have moments on Ce, and then a narrower gap or none, whatever the method's usual error."]}, "run_times": {"this_property": ["HSE06 single point with band energies (15 atoms, 50 k-points, bands at 2 k-points): 3.7 min on 16 vCPUs (Intel Xeon).", "r²SCAN+rVV10 single point with independent-particle optics (15 atoms, 50 k-points, 202 bands, k·p interpolation between the k-points): 2.0 min on 4 vCPUs (Intel Xeon).", "r²SCAN+rVV10 single point with independent-particle optics (15 atoms, 50 k-points, 1 k-point for the optics, 51 empty bands): 62 s on 4 vCPUs (Intel Xeon).", "Together these used 71 vCPU-minutes."]}}